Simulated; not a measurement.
{"formula": "FrEuBi", "space_group": "P4/nmm", "property": "Mössbauer parameters", "of": {"nucleus": "151Eu"}, "method": {"name": "r²SCAN+rVV10", "program": "dft", "known_error": "In our tests its isomer shifts missed 26 measured ones by 1.3 mm/s on average, of a range of 14."}, "notes": ["The parameters are for atoms at rest. Velocities are for the γ ray of 21.54 keV. The coupling is eQVzz, for the ground level's tabulated quadrupole moment Q of +903 mb (Stone, IAEA, INDC(NDS)-0833, 2021).", "The isomer shift is against EuF₃, from the density at the nucleus by a straight line that is fitted to the measured shifts of 26 sites. It spreads the shifts of Eu(II) about half as widely again as they are measured. For Eu(III) it has held only in oxides and a fluoride. Beside Cl and Br, r²SCAN left that ion partly divalent, and its shift 4 mm/s too low. We haven't compared this nucleus's calculated couplings with measured ones.", "Spin–orbit coupling is left out, which can move the gradients at and beside Eu and Bi. In our tests it moved some heavy elements' by next to nothing, and Bi's in Bi₂Se₃ by over half.", "The gradients are those of the magnetic state, whose order, uneven filling of the orbitals or slight distortion can give a site a gradient or an asymmetry that the structure's symmetry forbids.", "The remaining notes are on the crystal's structure and ground state.", "Nearly all the compounds of Fr from which the hull is built are copies of like elements' compounds, so a missing competing phase is likelier than usual.", "r²SCAN can make the volume of a compound of divalent Eu 5% too small.", "r²SCAN puts europium's filled 4f states too high, so the real gap may be much wider than r²SCAN's.", "With spin–orbit coupling a gap in r²SCAN+rVV10 is usually too narrow, so it needn't be nearer the real one than the gap without.", "r²SCAN+rVV10 can choose the wrong magnetic order, or give one to a crystal that really has none."], "caution": "The crystal's structure or ground state is in some doubt; see the notes after the results.", "values": {"sites": {"Eu": {"isomer_shift_mm_per_s": -9.9, "quadrupole_coupling_mm_per_s": 8.21, "Vzz_1e21_V_per_m2": 6.53, "asymmetry": 0.08, "Vzz_axis": "along c"}}}, "structure": {"origin_choice": 2, "cell": {"a": 5.657, "c": 9.032}, "sites": [["Fr", "2c", 0.25, 0.25, 0.3672], ["Eu", "2a", 0.75, 0.25, 0], ["Bi", "2c", 0.25, 0.25, 0.8064]], "relaxed_in": "r²SCAN+rVV10", "starting_structure": "a guess, made by putting other elements into another crystal's structure, with its cell estimated from like compounds, by learned potentials and a fit to DFT's volumes"}, "ground_state": {"method": "r²SCAN+rVV10", "program": "dft", "energy_above_hull_meV_per_atom": 0, "magnetic_order": "antiferromagnetic", "kind_of_order_is_decided_in_this_method": false}, "notes_on_the_results": {"notes": ["No hyperfine field is given, since in our tests at Eu and Gd its contact part was 3 to 8 times the whole measured field.", "The remaining notes are on the crystal's structure and ground state.", "The magnetic order is undecided, since the lowest states are too close to rank with confidence.", "In its magnetic order, a distortion strains the crystal by up to 0.3%, which is averaged out in the structure that is given."]}, "run_times": {"this_property": ["r²SCAN+rVV10 single point with electric field gradients (12 atoms, 64 k-points, spin-polarised): 57 s on 16 vCPUs (Intel Xeon)."]}}